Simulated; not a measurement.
{"formula": "C16H20N8O8Zn", "space_group": "P-1", "property": "relaxed structure and formation energy", "method": {"name": "r²SCAN+rVV10", "program": "dft", "known_error": "On molecular and organic crystals with hydrogen in our tests, none with a Hubbard U, it put 14 formation energies 0.1 eV per atom below their measured enthalpies, and made volumes 5% too small, on average. Its competing phases and elements may have used any of our builds. Put on one zero, their energies agreed within 0.13 meV per atom in nine of ten, but about one magnetic run in fifty ended in another state."}, "notes": ["The hull is built from a list of measured and predicted phases of these elements, in the same method. Most of those were relaxed by a learned potential and then loosely by DFT, which in a few left the potential's cell as it was.", "The formation energy leaves out zero-point energy, which matters with so much hydrogen, and in our tests those of compounds rich in N–H bonds lay 0.06 to 0.19 eV per atom below their measured enthalpies.", "The cohesive energy is relative to free atoms, and not to free molecules.", "An organic compound can lie far above the hull and still keep, since its bonds change only over high barriers.", "The groups are judged by their atoms' distances, and leave out bonds to metals.", "A label such as C1 counts that element's sites, in the structure's order.", "The formation energy is relative to hcp Zn, graphite, O₂ molecules, N₂ molecules and H₂ molecules.", "Our list of phases has no other structure of this formula, so none was compared.", "In a crystal of molecules, the gap in r²SCAN+rVV10 was typically 35 to 45% narrower than by G₀W₀ in our tests."], "structure": {"cell": {"a": 7.596, "b": 7.894, "c": 9.64, "alpha": 94.2, "beta": 106.75, "gamma": 114.35}, "sites": [["Zn", "1a", 0, 0, 0], ["C", "2i", 0.0263, 0.2975, 0.282], ["C", "2i", 0.0254, 0.1162, 0.5754], ["C", "2i", 0.1507, 0.0689, 0.5051], ["C", "2i", 0.1817, 0.4699, 0.3684], ["C", "2i", 0.29, 0.3528, 0.2163], ["C", "2i", 0.365, 0.6654, 0.9675], ["C", "2i", 0.4022, 0.3232, 0.1279], ["C", "2i", 0.4495, 0.1809, 0.9524], ["O", "2i", 0.0589, 0.2573, 0.6655], ["O", "2i", 0.1249, 0.8369, 0.1318], ["O", "2i", 0.3369, 0.1543, 0.5166], ["O", "2i", 0.4827, 0.9246, 0.6702], ["N", "2i", 0.0956, 0.2247, 0.1883], ["N", "2i", 0.3048, 0.1755, 0.0122], ["N", "2i", 0.3476, 0.5025, 0.3252], ["N", "2i", 0.398, 0.5768, 0.8568], ["H", "2i", 0.0614, 0.7966, 0.207], ["H", "2i", 0.129, 0.7755, 0.7178], ["H", "2i", 0.1885, 0.5711, 0.4536], ["H", "2i", 0.216, 0.6148, 0.9792], ["H", "2i", 0.2713, 0.9187, 0.1901], ["H", "2i", 0.2864, 0.4564, 0.777], ["H", "2i", 0.4141, 0.0745, 0.8584], ["H", "2i", 0.4373, 1.0076, 0.6164], ["H", "2i", 0.4507, 0.1139, 0.3904], ["H", "2i", 0.4871, 0.6236, 0.371]], "relaxed_in": "r²SCAN+rVV10", "before_relaxation": {"source": "a measured one from the Crystallography Open Database", "space_group": "P-1", "cell": {"a": 7.675, "b": 7.981, "c": 9.888, "alpha": 95.49, "beta": 105.74, "gamma": 114.89}, "sites": [["Zn", "1a", 0, 0, 0], ["C", "2i", 0.0255, 0.2953, 0.28], ["C", "2i", 0.0271, 0.1155, 0.5759], ["C", "2i", 0.1511, 0.0679, 0.5071], ["C", "2i", 0.1794, 0.4664, 0.366], ["C", "2i", 0.2884, 0.3532, 0.2161], ["C", "2i", 0.365, 0.6622, 0.9641], ["C", "2i", 0.4021, 0.3239, 0.1289], ["C", "2i", 0.4519, 0.1836, 0.9563], ["O", "2i", 0.061, 0.2554, 0.6674], ["O", "2i", 0.1172, 0.8378, 0.1279], ["O", "2i", 0.337, 0.1513, 0.5198], ["O", "2i", 0.4862, 0.9268, 0.672], ["N", "2i", 0.0962, 0.2245, 0.1865], ["N", "2i", 0.3056, 0.1766, 0.015], ["N", "2i", 0.3458, 0.5022, 0.3244], ["N", "2i", 0.3988, 0.5741, 0.855], ["H", "2i", 0.065, 0.805, 0.182], ["H", "2i", 0.11, 0.762, 0.724], ["H", "2i", 0.181, 0.552, 0.438], ["H", "2i", 0.237, 0.616, 0.974], ["H", "2i", 0.238, 0.907, 0.174], ["H", "2i", 0.304, 0.472, 0.785], ["H", "2i", 0.421, 0.096, 0.876], ["H", "2i", 0.442, 0.989, 0.635], ["H", "2i", 0.463, 0.1, 0.377], ["H", "2i", 0.469, 0.607, 0.364]]}}, "values": {"formation_energy_eV_per_atom": -0.404, "energy_above_hull_meV_per_atom": 180, "cohesive_energy_eV_per_atom": 4.8, "band_gap_eV": 3.16, "gap_is_direct": false, "least_direct_gap_eV": 3.29, "density_g_per_cm3": 1.75, "volume_Å3_per_atom": 9.28, "magnetic_order": "none", "covalent_groups_of_non_metals_per_formula_unit": {"C6H6N4": 2, "C4O4": 1, "H2O": 4}, "dimensions_of_bonding": 0, "is_polar": false, "nearest_neighbours_Å": {"O–H": 0.97, "N–H": 1.03, "C–H": 1.08, "C–O": 1.25, "C–N": 1.33, "Zn–N": 2.11}, "neighbours": {"Zn": "4 N (2 at 2.11 and 2 at 2.16 Å) and 2 O at 2.17 Å [ZnN₄O₂ octahedron, angles 80 to 100°]", "C1, C4, C6 and C8": "1 H at 1.08 Å, 1 N at 1.37 Å and 1 C at 1.37 Å (N–C–C 106 to 109°)", "C2 and C3": "1 O at 1.25 to 1.26 Å and 2 C at 1.46 to 1.47 Å", "C5 and C7": "2 N at 1.33 to 1.35 Å and 1 C at 1.44 Å", "O1 and O3": "1 C at 1.25 to 1.26 Å", "O2": "2 H at 0.98 Å (104° apart) and 1 Zn at 2.17 Å", "O4": "2 H at 0.97 and 0.98 Å (103° apart)", "N1 and N2": "2 C at 1.33 to 1.37 Å (106° apart) and 1 Zn at 2.11 to 2.16 Å", "N3 and N4": "1 H at 1.03 Å and 2 C at 1.35 to 1.37 Å (C–N–C 107°)", "H1": "1 O at 0.98 Å, facing 1 O at 1.71 Å (O–H···O 174°)", "H2, H3, H4 and H7": "1 C at 1.08 Å", "H5, H8 and H9": "1 O at 0.97 to 0.98 Å, facing 1 O at 1.76 to 1.82 Å (O–H···O 167 to 176°)", "H6 and H10": "1 N at 1.03 Å, facing 1 O at 1.73 to 1.75 Å (N–H···O 157 to 166°)"}, "lowest_mixture_of_other_formulas": [{"formula": "NH4CH2O2N", "space_group": "Ibam", "share_of_atoms": 0.623, "formation_energy_eV_per_atom": -0.731, "structure_is_from": "the Materials Project"}, {"formula": "C", "share_of_atoms": 0.217}, {"formula": "C3H6N6", "space_group": "P2_1/c", "share_of_atoms": 0.094, "formation_energy_eV_per_atom": -0.23}, {"formula": "ZnCO3", "space_group": "R-3c", "share_of_atoms": 0.047, "formation_energy_eV_per_atom": -1.623, "structure_is_from": "the Materials Project"}, {"formula": "ZnO", "space_group": "P6_3mc", "share_of_atoms": 0.019, "formation_energy_eV_per_atom": -1.665, "structure_is_from": "the Materials Project"}], "energy_above_that_mixture_meV_per_atom": 180}, "measured": ["Measured at 100 K: a = 7.675 Å, b = 7.981 Å, c = 9.888 Å, α = 95.49°, β = 105.74° and γ = 114.89° (Ghosh et al., Crystal Growth & Design, 2006; COD 4504699). The relaxed volume is 4.2% smaller. In the measured cell, the relaxed fractional coordinates put every atom but H within 0.07 Å of its measured place, and every H within 0.27 Å. A measured place of H is often rough, above all where it was found with X-rays, which hardly see H and put it too near the atom that it is bonded to."], "notes_on_the_results": {"notes": ["DFT reaches this structure both by itself and after a learned potential has taken the relaxation's first steps. No distortion of lower symmetry was looked for, except any that an order of spins or orbitals brings, so the crystal may be unstable against one.", "The strongest bonds, judged by their lengths, form separate ZnC₁₂O₂N₈H₁₆, C₄O₄ and H₂O groups, and the shortest contact between those is O–H at 1.71 Å. Between atoms other than H it is O–O at 2.69 Å.", "No moments survive from a start with parallel spins.", "The band gap is indirect, from the zone-boundary point k = (−0.5, 0.5, 0.5) to a point near k = (0.02, 0.17, 0.03). The least direct gap lies at a point near k = (0.23, −0.5, 0.21). Here k is in the reciprocal axes of the conventional cell."]}, "run_times": {"relaxation_and_ground_state": ["The learned potential PET-MAD, first guess at the structure, which DFT may not use (53 atoms): 29 s on 4 vCPUs (AMD EPYC).", "r²SCAN+rVV10 single point, 2 runs (53 atoms, 3×3×3 k-mesh, spin-polarised): 12 to 13 s each on 16 vCPUs (AMD EPYC).", "r²SCAN+rVV10 relaxation, 5 runs (53 atoms): from 9 s (3×3×3 k-mesh, 2 steps) to 34 s (3×3×3 k-mesh, 13 steps) on 16 vCPUs (AMD EPYC), summing to 96 s.", "r²SCAN+rVV10 single point with band energies, 3 runs (53 atoms, 3×3×3 k-mesh): from 12 s (bands at 15 k-points) to 26 s (bands at 107 k-points) on 16 vCPUs (AMD EPYC), summing to 56 s.", "Together these used 49 vCPU-minutes."]}}